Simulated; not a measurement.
{"formula": "K3Li2CuF8", "space_group": "P-3m1", "property": "relaxed structure and formation energy", "method": {"name": "r²SCAN", "program": "dft", "known_error": "On oxides and halides in our tests, it missed measured formation enthalpies by 0.07 eV per atom and volumes by 1% on average. Its competing phases and elements may have used any of our builds. Put on one zero, their energies agreed within 0.13 meV per atom in nine of ten, but about one magnetic run in fifty ended in another state."}, "notes": ["A learned potential took the relaxation's first steps, and DFT finished it. No distortion of lower symmetry was looked for, except any that an order of spins or orbitals brings, so the crystal may be unstable against one.", "The hull is built from a list of measured and predicted phases of these elements, in the same method. Most of those were relaxed by a learned potential and then loosely by DFT, which in a few left the potential's cell as it was.", "In our tests the cohesive energies of 22 transition metals missed by 0.4 eV per atom on average, and a compound carries its elements' errors in proportion.", "A label such as K1 counts that element's sites, in the structure's order.", "The formation energy is relative to bcc K, bcc Li, fcc Cu and F₂ molecules.", "Our list of phases has no other structure of this formula, so none was compared.", "Its gap is called direct or indirect in the zone of the magnetic cell, which is twice as large as the crystal's primitive cell and folds its bands.", "r²SCAN can choose the wrong magnetic order, or give one to a crystal that really has none."], "caution": "Some of these results are doubtful; see the notes after them.", "values": {"formation_energy_eV_per_atom": -2.676, "energy_above_hull_meV_per_atom": 74, "cohesive_energy_eV_per_atom": 3.86, "band_gap_eV": 0.69, "gap_is_direct": false, "least_direct_gap_eV": 0.71, "density_g_per_cm3": 2.94, "volume_Å3_per_atom": 14.01, "magnetic_order": "antiferromagnetic", "kind_of_order_is_decided_in_this_method": true, "net_moment_μB_per_formula_unit": 0.0, "dimensions_of_bonding": 3, "is_polar": false, "nearest_neighbours_Å": {"Li–F": 1.71, "Cu–F": 1.89, "K–F": 2.42}, "neighbours": {"K1": "12 F (6 at 2.98 and 6 at 3.21 Å)", "K2": "10 F (1 at 2.42, 6 at 2.78 and 3 at 2.85 Å)", "Li": "4 F (1 at 1.71 and 3 at 1.90 Å) [LiF₄ tetrahedron, uneven bonds, angles 99 to 118°]", "Cu": "6 F at 1.89 Å [CuF₆ octahedron]", "F1": "1 Li at 1.71 Å and 4 K (1 at 2.42 and 3 at 3.21 Å)", "F2": "1 Cu at 1.89 Å, 1 Li at 1.90 Å and 4 K (2 at 2.78, 1 at 2.85 and 1 at 2.98 Å)"}, "shortest_distances_of_other_pairs_Å": {"K–Li": 3.21, "K–Cu": 3.42, "Li–Cu": 3.79, "K–K": 4.0}, "lowest_mixture_of_other_formulas": [{"formula": "K2LiCuF6", "space_group": "Fm-3m", "share_of_atoms": 0.714, "formation_energy_eV_per_atom": -2.63, "structure_is_from": "the Materials Project"}, {"formula": "KF", "space_group": "Fm-3m", "share_of_atoms": 0.143, "formation_energy_eV_per_atom": -2.929, "structure_is_from": "the Materials Project"}, {"formula": "LiF", "space_group": "Fm-3m", "share_of_atoms": 0.143, "formation_energy_eV_per_atom": -3.171, "structure_is_from": "the Materials Project"}], "energy_above_that_mixture_meV_per_atom": 74}, "structure": {"cell": {"a": 5.556, "c": 7.335}, "sites": [["K", "1a", 0, 0, 0], ["K", "2d", "1/3", "2/3", 0.3373], ["Li", "2d", "1/3", "2/3", 0.7745], ["Cu", "1b", 0, 0, 0.5], ["F", "2d", "1/3", "2/3", 0.007], ["F", "6i", 0.1592, 0.8408, 0.6512]], "relaxed_in": "r²SCAN", "before_relaxation": {"source": "a calculated one from the Alexandria database", "space_group": "P-3m1", "cell": {"a": 5.696, "c": 7.461}, "sites": [["K", "1a", 0, 0, 0], ["K", "2d", "1/3", "2/3", 0.3353], ["Li", "2d", "1/3", "2/3", 0.7695], ["Cu", "1b", 0, 0, 0.5], ["F", "2d", "1/3", "2/3", 0.0049], ["F", "6i", 0.1591, 0.8409, 0.6533]]}}, "notes_on_the_results": {"notes": ["Through its 4 F, Li shares corners with 3 Cu. Through its 6 F, Cu shares corners with 6 Li. That count leaves out K.", "Without a U, the gap in r²SCAN of a compound with moments on an open d shell can be several times too narrow."]}, "run_times": {"relaxation_and_ground_state": ["The learned potential PET-MAD, first guess at the structure, which DFT may not use (14 atoms): 13 s on 4 vCPUs (Intel Xeon).", "r²SCAN single point, 5 runs (14 atoms): from 11 s (108 k-points, light settings) to 30 s (240 k-points, spin-polarised) on 4 vCPUs (Intel Xeon), summing to 88 s.", "r²SCAN single point, 5 runs (spin-polarised): from 8 s (28 atoms, 54 k-points, light settings) to 59 s (28 atoms, 144 k-points) on 16 vCPUs (Intel Xeon), summing to 1.8 min.", "r²SCAN relaxation (14 atoms, 108 k-points, spin-polarised, 4 steps): 13 s on 16 vCPUs (Intel Xeon).", "r²SCAN single point with band energies, 2 runs (28 atoms, 144 k-points, spin-polarised): 58 s (bands at 64 k-points) and 86 s (bands at 106 k-points) on 16 vCPUs (Intel Xeon).", "Together these used 78 vCPU-minutes."]}}